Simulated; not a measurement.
{"formula": "Sr2Cu2ZrSe5", "space_group": "C2/m", "property": "surface energy and band edges", "of": {"face": "(1 0 -1)", "termination": "Cu, with Se at 0.52 Å beneath it as cut"}, "method": {"name": "r²SCAN on a slab, with HSE06 for the band edges that are marked so", "program": "dft", "known_error": "In our tests on ten faces, ionisation energies were on average 0.4 eV off in HSE06 and 0.8 in r²SCAN, and up to 1.1 and 1.7 too low (MgO), and seven faces' affinities 0.3 and 0.4 eV off on average, and up to 0.9 and 1.2; the surface energy is untested."}, "notes": ["The slab is bare and stoichiometric. A learned potential (PET-OMat) chose its cut and starting positions, from which r²SCAN relaxed it, with its middle held. A reconstruction may have been missed.", "The remaining notes are on the crystal's structure and ground state.", "r²SCAN puts Cu's and Ag's filled d levels too high, so such a compound's gap is typically 0.6 to 1.1 eV too narrow, and can close."], "values": {"surface_energy_J_per_m2": 0.27, "ionisation_energy_eV": 4.81, "electron_affinity_eV": 4.65, "ionisation_energy_hse06_eV": 5.24, "electron_affinity_hse06_eV": 4.58, "gap_at_face_eV": 0.16, "tensile_surface_stress_averaged_over_directions_N_per_m": 0.2, "outer_atoms_move_out_from_slab_middle_A": {"Cu": -0.42}}, "structure": {"cell": {"a": 13.59, "b": 4.043, "c": 9.511, "beta": 116.08}, "sites": [["Sr", "4i", 0.1717, 0, 0.7013], ["Cu", "4i", 0.4467, 0, 0.7157], ["Zr", "2a", 0, 0, 0], ["Se", "2d", 0, 0.5, 0.5], ["Se", "4i", 0.1555, 0, 0.3023], ["Se", "4i", 0.3809, 0, 0.0545]], "relaxed_in": "r²SCAN", "starting_structure": "a calculated one, made by putting other elements into a structure from the Materials Project or the Crystallography Open Database and relaxing it with the learned potential PET-OMat", "slab": {"atoms": 50, "thickness_A": 22.8, "surface_cell": {"a": 4.04, "b": 12.71, "gamma": 90.0}}}, "ground_state": {"method": "r²SCAN", "program": "dft", "energy_above_hull_meV_per_atom": 7, "magnetic_order": "none"}, "notes_on_the_results": {"notes": ["The cut breaks 7.8 Sr–Se (3.38 Å) and 3.9 Cu–Se (2.46 Å) bonds per nm², besides 3.9 Sr–Se (3.70 Å) contacts, for the two new faces together."]}, "run_times": {"this_property": ["The learned potential PET-OMat, first guess at the structure, which DFT may not use (10 atoms): 9 s on 4 vCPUs (Intel Xeon).", "The learned potential PET-OMat, screening and relaxations of candidate slabs, 3 runs (at most 128 atoms): from 61 s (1 face) to 5.1 min (14 faces) on 16 vCPUs, summing to 7.1 min.", "r²SCAN relaxation in a fixed cell, 6 runs (cell with vacuum): from 40 s (40 atoms, 9 k-points, 5 steps) to 68 s (60 atoms, 9 k-points, 6 steps) on 16 vCPUs, summing to 5.2 min.", "r²SCAN single point, 9 runs: from 14 s (40 atoms, 4 k-points, cell with vacuum) to 87 s (60 atoms, 16 k-points, cell with vacuum) on 16 vCPUs, summing to 6.7 min.", "r²SCAN single point, 3 runs: from 21 s (10 atoms, 168 k-points) to 46 s (30 atoms, 8 k-points, cell with vacuum) on 4 vCPUs (AMD EPYC), summing to 92 s.", "r²SCAN single point with band energies, 3 runs (cell with vacuum): from 96 s (50 atoms, 21 k-points, bands at 21 k-points) to 2.7 min (60 atoms, 16 k-points, bands at 17 k-points) on 16 vCPUs, summing to 6.4 min.", "r²SCAN single point with band energies, 2 runs (10 atoms, bands at 1 k-point): 13 s (81 k-points) and 19 s (108 k-points) on 4 vCPUs (AMD EPYC).", "HSE06 single point with band energies (10 atoms, 81 k-points, bands at 5 k-points): 20 s on 16 vCPUs (AMD EPYC).", "HSE06 single point (10 atoms, 81 k-points): 1.8 min on 16 vCPUs (AMD EPYC).", "HSE06 single point with band energies (10 atoms, 81 k-points, bands at 5 k-points): 2.5 min on 16 vCPUs (AMD EPYC).", "HSE06 single point, 3 runs (cell with vacuum): from 2.4 min to 2.8 min (both of those: 40 atoms, 4 k-points) on 16 vCPUs (Intel Xeon), summing to 8.0 min.", "Together these used 10 vCPU-hours.", "These runs were for 3 cuts of its faces together."]}}